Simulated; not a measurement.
{"formula": "CsPaAs2", "space_group": "R-3m", "property": "band gap", "method": {"name": "HSE06, without phonons or spin–orbit coupling, but for the values that name the coupling", "program": "dft", "known_error": "In our three tests on gaps that end in an empty f level, HSE06 without spin–orbit coupling lay 0 to 1.1 eV above the measured optical gap."}, "notes": ["HSE06's band edges were sought on its k-mesh, at points where the ground state's bands lie at or near their edges, and where its own levels pointed to a narrower gap. So a place that symmetry doesn't fix is usually taken from those bands, and is only rough.", "The change that spin–orbit coupling makes to the gap is from HSE06 made self-consistent with it.", "Coordinates of k are in the reciprocal axes of the conventional cell.", "The remaining notes are on the crystal's structure and ground state.", "Few compounds of Pa have been made, so a missing competing phase is likelier than usual."], "values": {"band_gap_eV": 1.88, "gap_type": "indirect", "valence_top_at": "near k = (0.23, 0.11, 1.1)", "conduction_bottom_at": "zone-boundary point k = (0, 0.5, 1)", "least_direct_gap_eV": 1.93, "least_direct_gap_at": "near k = (0.29, 0, 1.02)", "band_gap_with_spin_orbit_eV": 1.82, "least_direct_gap_with_spin_orbit_eV": 1.89}, "structure": {"cell": {"a": 4.27, "c": 24.914}, "sites": [["Cs", "3a", 0, 0, 0], ["Pa", "3b", 0, 0, 0.5], ["As", "6c", 0, 0, 0.2241]], "relaxed_in": "r²SCAN+rVV10", "starting_structure": "a calculated one from the Alexandria database"}, "ground_state": {"method": "r²SCAN+rVV10", "program": "dft", "energy_above_hull_meV_per_atom": 0, "band_gap_eV": 1.29, "band_gap_with_spin_orbit_eV": 1.2, "magnetic_order": "none"}, "run_times": {"this_property": ["HSE06 single point with band energies, 2 runs (4 atoms): 15 s (32 k-points, bands at 2 k-points) and 2.8 min (196 k-points, bands at 7 k-points) on 16 vCPUs (Intel Xeon).", "HSE06+SOC single point with band energies (4 atoms, 32 k-points, bands at 2 k-points): 37 s on 16 vCPUs (AMD EPYC).", "Together these used 58 vCPU-minutes."]}}